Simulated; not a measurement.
{"formula": "La4SiAs2Se", "space_group": "P2/m", "property": "Bader charges", "method": {"name": "r²SCAN+rVV10, with Bader's analysis of the density", "program": "our DFT code", "known_error": "In our tests on over 100 crystals, our DFT code's and VASP's mean charges of an element differed by 0.01 e in the median, and by about 0.3 e at most, in perchlorates, where our DFT code's match a calculation with all the electrons."}, "notes": ["Sites are numbered by element in the order of the structure's list, and are given only where an element's atoms differ by 0.05 e or more.", "A Bader charge is not an oxidation state: in a salt it's usually smaller, and in an alloy it also counts how the atoms share the space.", "Our own script averages the atoms' charges, and gives any maximum of the density on a bond between two like atoms of a non-metal or metalloid to those atoms.", "Electrons between the atoms, as in an electride, count as an atom's unless the density has a maximum there."], "structure": {"cell": {"a": 7.561, "b": 4.352, "c": 7.564, "beta": 109.29}, "sites": [["La", "2m", 0.2546, 0, 0.7575], ["La", "2n", 0.2514, 0.5, 0.2478], ["Si", "1a", 0, 0, 0], ["As", "1e", 0.5, 0.5, 0], ["As", "1g", 0.5, 0, 0.5], ["Se", "1f", 0, 0.5, 0.5]], "relaxed_in": "r²SCAN+rVV10", "starting_structure": "a calculated one from the Alexandria database"}, "values": {"mean_charges_e": {"La": 1.62, "Si": -1.75, "As": -1.68, "Se": -1.38}, "charges_of_unlike_sites_e": {"La1": 1.65, "La2": 1.59, "As1": -1.71, "As2": -1.65}, "mean_basin_volumes_Å3": {"La": 23.4, "Si": 36.5, "As": 35.4, "Se": 34.1}}, "ground_state": {"method": "r²SCAN+rVV10", "program": "our DFT code", "energy_above_hull_meV_per_atom": 42, "magnetic_order": "none"}, "run_times": {"this_property": ["Our DFT code, r²SCAN+rVV10 single point with Bader charges (8 atoms, 384 k-points): 29 s on 16 vCPUs (Intel Xeon)."]}}